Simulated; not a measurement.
{"formula": "ScTa4Ru5", "space_group": "P4/mmm", "property": "orbital make-up of the electronic states", "method": {"name": "r²SCAN, with Löwdin's projections of the states", "program": "our DFT code", "known_error": "In our tests on 61 crystals, our DFT code and VASP agreed within 0.05 eV on a centre and 1 point on a share nine times in ten, but another choice of orbitals often changes a share by 10 to 60% of itself, and typically moves a centre by 0.1 eV, or by 0.3 for an early metal's d and 0.7 for a metal's p."}, "notes": ["Our DFT code projects the states on free atoms' orbitals, made orthogonal by Löwdin's method, and our own script averages over energy, so counts and shares are approximate.", "A shell's centre is the mean energy of the middle 80% of its filled states, over all its element's atoms, and its marks are the means around their 10% and 90% points. Its count includes its share of the bonds, so a formally empty shell has one too.", "Energies are from the Fermi level, and states are counted down to −12 eV, or −17 for Sc 3d and Ta 5d. A shell may have gaps between its marks, so its centre is a mean and needn't be a level. Weight in a distant band can pull a mark far out, and the centre too.", "Densities of states are of both spins, and are converged to about 5%, except beside narrow peaks and in dips. Those at the Fermi level are averaged over about 0.1 eV, so beside a steep edge they take in its tail.", "The rest of the states lies in shells that aren't named, such as most elements' outer s, or in no orbital, as between the atoms. Most metals' empty p shells aren't projected on, so their neighbours' counts and shares take in part of that weight.", "The d shell of Sc is wide enough to take in part of the neighbours' states, so its weight in the filled states and at the Fermi level can be too high.", "These states are calculated without spin–orbit coupling, which would split Ta 5d.", "The remaining notes are on the crystal's structure and ground state.", "The magnetic orders were compared without spin–orbit coupling, which is strong on Ru, and can change which is lowest."], "caution": "The crystal's structure or ground state is in some doubt; see the notes after the results.", "structure": {"cell": {"a": 3.171, "c": 15.774}, "sites": [["Sc", "1a", 0, 0, 0], ["Ta", "2g", 0, 0, 0.2009], ["Ta", "2g", 0, 0, 0.4006], ["Ru", "1d", 0.5, 0.5, 0.5], ["Ru", "2h", 0.5, 0.5, 0.1065], ["Ru", "2h", 0.5, 0.5, 0.3025]], "relaxed_in": "r²SCAN", "starting_structure": "a calculated one from the Alexandria database"}, "values": {"filled_shells": {"Sc 3d": {"electrons_per_atom": 1.8, "centre_eV": -2.76, "lower_mark_eV": -4.7, "upper_mark_eV": -1.1}, "Ta 5d": {"electrons_per_atom": 3.8, "centre_eV": -3.76, "lower_mark_eV": -5.7, "upper_mark_eV": -1.1}, "Ru 4d": {"electrons_per_atom": 7.3, "centre_eV": -3.53, "lower_mark_eV": -5.4, "upper_mark_eV": -1.8}}, "states_at_the_fermi_level_per_eV_per_atom": 0.74, "mean_states_per_eV_per_atom_in_ranges_from_the_fermi_level": {"−1.5 to 0 eV": 0.34, "−0.3 to 0 eV": 0.57, "0 to 0.3 eV": 1.07, "0 to 1.5 eV": 1.33}, "shares_at_the_fermi_level_percent": {"Ta 5d": 47, "Ru 4d": 42, "Sc 3d": 2, "the rest": 8}, "states_at_the_fermi_level_per_eV_per_atom_of_its_element": {"Sc 3d": 0.17, "Ta 5d": 0.87, "Ru 4d": 0.62}}, "ground_state": {"method": "r²SCAN", "program": "our DFT code", "energy_above_hull_meV_per_atom": 58, "magnetic_order": "ferromagnetic", "kind_of_order_is_decided_in_this_method": false}, "notes_on_the_results": {"notes": ["Within 1.5 eV of the Fermi level the density of states, per eV and atom and averaged over about 0.1 eV, is highest (1.50) at +0.55 eV. Within 1.5 eV of the Fermi level it is lowest (0.22) at −0.85 eV.", "The remaining notes are on the crystal's structure and ground state.", "The magnetic order is undecided, since the lowest states are too close to rank with confidence. DFT often gives a metal weak moments that the real one lacks, so this one's may not be real."]}, "run_times": {"this_property": ["Our DFT code, r²SCAN single point with density of states (10 atoms, 363 k-points, 2,205-point k-mesh for the density of states, spin-polarised): 49 s on 16 vCPUs (Intel Xeon)."]}}